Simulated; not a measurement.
{"formula": "C4H20MnN2O10S2", "space_group": "P-1", "property": "band gap", "method": {"name": "HSE06, without phonons or spin–orbit coupling", "program": "dft", "known_error": "We have no test on such salts of divalent manganese, and in our tests on ten ionic halides without moments, to which it gave 4 to 6 eV, HSE06 was 1.1 to 2.6 eV narrower than the measured band gap."}, "notes": ["Whether the gap is direct is judged in the zone of the magnetic cell, which is twice as large as the crystal's primitive cell and folds its bands.", "Excitations within a partly filled d shell can absorb light far below this gap.", "The remaining notes are on the crystal's structure and ground state.", "r²SCAN+U+rVV10 can choose the wrong magnetic order, or give one to a crystal that really has none."], "values": {"band_gap_eV": 5.93, "gap_type": "indirect, but nearly direct", "least_direct_gap_eV": 5.95, "sizes_of_the_largest_moments_within_atomic_spheres_μB": {"Mn": 4.3}}, "structure": {"cell": {"a": 5.413, "b": 6.613, "c": 9.799, "alpha": 106.69, "beta": 96.28, "gamma": 100.02}, "sites": [["N", "2i", 0.0968, 0.9025, 0.3734], ["H", "2i", 0.0165, 0.3871, 0.5798], ["H", "2i", 0.0588, 0.1279, 0.7097], ["H", "2i", 0.1019, 0.6489, 0.8029], ["H", "2i", 0.1693, 0.4544, 0.1652], ["H", "2i", 0.2149, 0.8146, 0.5558], ["H", "2i", 0.2006, 0.2166, 0.3611], ["H", "2i", 0.2403, 0.8447, 0.3199], ["H", "2i", 0.3465, 0.1773, 0.5213], ["H", "2i", 0.4383, 0.5222, 0.7478], ["H", "2i", 0.467, 0.7713, 0.7767], ["Mn", "1a", 0, 0, 0], ["C", "2i", 0.0407, 0.785, 0.4787], ["C", "2i", 0.17, 0.1403, 0.4445], ["O", "2i", 0.0509, 0.3188, 0.1551], ["O", "2i", 0.2376, 0.1131, 0.857], ["O", "2i", 0.3423, 0.9726, 0.129], ["O", "2i", 0.3565, 0.6299, 0.7213], ["O", "2i", 0.4217, 0.688, 0.2248], ["S", "2i", 0.4767, 0.7813, 0.1004]], "relaxed_in": "r²SCAN+U+rVV10 (U = 1.7 eV on Mn)", "starting_structure": "a measured one from the Crystallography Open Database"}, "ground_state": {"method": "r²SCAN+U+rVV10", "program": "dft", "energy_above_hull_meV_per_atom": 105, "band_gap_eV": 4.79, "magnetic_order": "antiferromagnetic"}, "run_times": {"this_property": ["HSE06 single point with band energies (78 atoms, 12 k-points, bands at 6 k-points, spin-polarised): 71 s on 32 vCPUs (AMD EPYC)."]}}